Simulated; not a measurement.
{"series": "Core levels of the products of the adsorption of Si2H6 on bare oxides", "what_changes": "the oxide", "about": "These values are gathered from the members' own records, and the series may have further members that aren't given here. A pair of members is compared in the methods that have both. The methods disagree on it if two put it in opposite orders, each by more than any stated margin, and it's otherwise too close to tell if one is within that margin. Signs are counted likewise. A percentage is null where the mean size is within the margin. Agreement between methods doesn't show that they're right.", "quantities": [{"quantity": "Si 2p3/2 binding energy from the clean face's vacuum level, in eV", "methods_and_checks": ["Plane-wave PAW DFT in VASP 6.6.1, as the difference of total energies with and without a core hole, corrected on a surface for the hole's periodic images. Each functional takes the same structure, which r²SCAN+rVV10 in our DFT code relaxed, mostly from a learned potential's proposal. Each element's binding energies are tied to one measured line, so the functionals' agreement on their size shows little, and it's their changes between members that test them. The runs have a frozen core, and on our test molecules r²SCAN's 2p shifts of Al, Si, P and S were on average 6 to 7% larger than all-electron PySCF's, by up to 0.6 eV, and some metals' were off by as large a share or more. A small shift whose initial- and final-state parts nearly cancel can be off by a larger one. A member with unlike atoms of an element gives the sort that its note names. Unless the quantity names an element, that atom can be of another element from one member to the next, as the one that binds comes first. Outside metals each face has its own zero, its vacuum level, so a change of binding energy between faces includes that of their potentials, and spectra wouldn't show it as it stands. Members can differ in their site and coverage, and their own records have the known errors."], "members": [{"member": "bare α-Al₂O₃(0001)", "note": "2p3/2 of Si in H5Si2, bonded to 2 H and Si, and to O of the surface; its sort is unchecked against measurements", "r²SCAN": 106.97, "HSE06": 107.05, "PBEsol": 106.89}, {"member": "bare Cu₂O(111)", "note": "2p3/2 of Si in SiH3, bonded to 3 H, and to O and 2 Cu of the surface; its own record has a doubt; its sort is unchecked against measurements", "r²SCAN": 106.66, "HSE06": 106.9, "PBEsol": 106.55}, {"member": "bare wurtzite ZnO(10-10)", "note": "2p3/2 of Si in H4Si2, bonded to 2 H and Si, and to O of the surface; its sort is unchecked against measurements", "r²SCAN": 106.42, "HSE06": 106.5, "PBEsol": 106.36}, {"member": "bare β-Ga₂O₃(010)", "note": "2p3/2 of Si in H5Si2, bonded to 2 H and Si, and to O of the surface; its sort is unchecked against measurements", "r²SCAN": 107.14, "HSE06": 107.21, "PBEsol": 107.05}, {"member": "bare monoclinic ZrO₂(-111)", "note": "2p3/2 of Si in SiH3, bonded to 3 H, and to 2 Zr of the surface; its sort is unchecked against measurements", "r²SCAN": 104.19, "HSE06": 104.28, "PBEsol": 104.31}, {"member": "bare hexagonal La₂O₃(0001)", "note": "2p3/2 of Si in SiH3, bonded to 3 H, and to 2 La of the surface; its own record has a doubt; its sort is unchecked against measurements. Its energy was slow to settle, as La₂O₃'s is without a hole too.", "r²SCAN": 103.72, "HSE06": 103.83, "PBEsol": 103.83}, {"member": "bare monoclinic HfO₂(-111)", "note": "2p3/2 of Si in SiH3, bonded to 3 H, and to 2 Hf of the surface; its sort is unchecked against measurements", "r²SCAN": 104.47, "HSE06": 104.56, "PBEsol": 104.57}], "agreement": {"margin": 0.1, "all methods": {"on_each_member's_sign": {"agree": 7, "disagree": 0}, "on_each_pair's_order": {"agree": 21, "disagree": 0}}, "HSE06 against r²SCAN": {"on_each_member's_sign": {"agree": 7, "disagree": 0}, "on_each_pair's_order": {"agree": 21, "disagree": 0}, "mean_difference": 0.109, "mean_absolute_difference_as_percent_of_the_mean_size": 0.1, "mean_absolute_difference_in_changes_between_members_as_percent_of_their_mean_size": 3.2}, "PBEsol against r²SCAN": {"on_each_member's_sign": {"agree": 7, "disagree": 0}, "on_each_pair's_order": {"agree": 21, "disagree": 0}, "mean_difference": -0.00143, "mean_absolute_difference_as_percent_of_the_mean_size": 0.1, "mean_absolute_difference_in_changes_between_members_as_percent_of_their_mean_size": 7.1}}}, {"quantity": "shift from free Si2H6's Si bonded to 3 H and Si, in eV", "methods_and_checks": ["Plane-wave PAW DFT in VASP 6.6.1, as the difference of total energies with and without a core hole, corrected on a surface for the hole's periodic images. Each functional takes the same structure, which r²SCAN+rVV10 in our DFT code relaxed, mostly from a learned potential's proposal. Each element's binding energies are tied to one measured line, so the functionals' agreement on their size shows little, and it's their changes between members that test them. The runs have a frozen core, and on our test molecules r²SCAN's 2p shifts of Al, Si, P and S were on average 6 to 7% larger than all-electron PySCF's, by up to 0.6 eV, and some metals' were off by as large a share or more. A small shift whose initial- and final-state parts nearly cancel can be off by a larger one. A member with unlike atoms of an element gives the sort that its note names. Unless the quantity names an element, that atom can be of another element from one member to the next, as the one that binds comes first. Outside metals each face has its own zero, its vacuum level, so a change of binding energy between faces includes that of their potentials, and spectra wouldn't show it as it stands. Members can differ in their site and coverage, and their own records have the known errors."], "members": [{"member": "bare α-Al₂O₃(0001)", "note": "2p3/2 of Si in H5Si2, bonded to 2 H and Si, and to O of the surface; counted from free Si2H6's Si bonded to 3 H and Si; its sort is unchecked against measurements", "r²SCAN": 0.39, "HSE06": 0.46, "PBEsol": 0.27}, {"member": "bare Cu₂O(111)", "note": "2p3/2 of Si in SiH3, bonded to 3 H, and to O and 2 Cu of the surface; counted from free Si2H6's Si bonded to 3 H and Si; its own record has a doubt; its sort is unchecked against measurements", "r²SCAN": 0.08, "HSE06": 0.31, "PBEsol": -0.07}, {"member": "bare wurtzite ZnO(10-10)", "note": "2p3/2 of Si in H4Si2, bonded to 2 H and Si, and to O of the surface; counted from free Si2H6's Si bonded to 3 H and Si; its sort is unchecked against measurements", "r²SCAN": -0.16, "HSE06": -0.09, "PBEsol": -0.26}, {"member": "bare β-Ga₂O₃(010)", "note": "2p3/2 of Si in H5Si2, bonded to 2 H and Si, and to O of the surface; counted from free Si2H6's Si bonded to 3 H and Si; its sort is unchecked against measurements", "r²SCAN": 0.56, "HSE06": 0.62, "PBEsol": 0.43}, {"member": "bare monoclinic ZrO₂(-111)", "note": "2p3/2 of Si in SiH3, bonded to 3 H, and to 2 Zr of the surface; counted from free Si2H6's Si bonded to 3 H and Si; its sort is unchecked against measurements", "r²SCAN": -2.39, "HSE06": -2.32, "PBEsol": -2.31}, {"member": "bare hexagonal La₂O₃(0001)", "note": "2p3/2 of Si in SiH3, bonded to 3 H, and to 2 La of the surface; counted from free Si2H6's Si bonded to 3 H and Si; its own record has a doubt; its sort is unchecked against measurements. Its energy was slow to settle, as La₂O₃'s is without a hole too.", "r²SCAN": -2.86, "HSE06": -2.77, "PBEsol": -2.79}, {"member": "bare monoclinic HfO₂(-111)", "note": "2p3/2 of Si in SiH3, bonded to 3 H, and to 2 Hf of the surface; counted from free Si2H6's Si bonded to 3 H and Si; its sort is unchecked against measurements", "r²SCAN": -2.11, "HSE06": -2.04, "PBEsol": -2.05}], "agreement": {"margin": 0.1, "all methods": {"on_each_member's_sign": {"agree": 5, "disagree": 0, "too_close_to_tell": 2}, "on_each_pair's_order": {"agree": 21, "disagree": 0}}, "HSE06 against r²SCAN": {"on_each_member's_sign": {"agree": 5, "disagree": 0, "too_close_to_tell": 2}, "on_each_pair's_order": {"agree": 21, "disagree": 0}, "mean_difference": 0.0943, "mean_absolute_difference_as_percent_of_the_mean_size": 7.7, "mean_absolute_difference_in_changes_between_members_as_percent_of_their_mean_size": 3.1}, "PBEsol against r²SCAN": {"on_each_member's_sign": {"agree": 6, "disagree": 0, "too_close_to_tell": 1}, "on_each_pair's_order": {"agree": 21, "disagree": 0}, "mean_difference": -0.0414, "mean_absolute_difference_as_percent_of_the_mean_size": 8.3, "mean_absolute_difference_in_changes_between_members_as_percent_of_their_mean_size": 7.1}}}, {"quantity": "shift from the substrate's own line, of a surface atom that the species has changed, in eV", "methods_and_checks": ["Plane-wave PAW DFT in VASP 6.6.1, as the difference of total energies with and without a core hole, corrected on a surface for the hole's periodic images. Each functional takes the same structure, which r²SCAN+rVV10 in our DFT code relaxed, mostly from a learned potential's proposal. Each element's binding energies are tied to one measured line, so the functionals' agreement on their size shows little, and it's their changes between members that test them. The runs have a frozen core, and on our test molecules r²SCAN's 2p shifts of Al, Si, P and S were on average 6 to 7% larger than all-electron PySCF's, by up to 0.6 eV, and some metals' were off by as large a share or more. A small shift whose initial- and final-state parts nearly cancel can be off by a larger one. A member with unlike atoms of an element gives the sort that its note names. Unless the quantity names an element, that atom can be of another element from one member to the next, as the one that binds comes first. Outside metals each face has its own zero, its vacuum level, so a change of binding energy between faces includes that of their potentials, and spectra wouldn't show it as it stands. Members can differ in their site and coverage, and their own records have the known errors."], "members": [{"member": "bare α-Al₂O₃(0001)", "note": "1s of surface O bonded to 2 Al, and to Si of the species; its sort is unchecked against measurements", "r²SCAN": 1.84, "HSE06": 1.86, "PBEsol": 1.76}, {"member": "bare Cu₂O(111)", "note": "2p3/2 of surface Cu bonded to H and O, and to Si of the species; its own record has a doubt; its sort is unchecked against measurements", "r²SCAN": 0.9, "HSE06": 0.9, "PBEsol": 0.9}, {"member": "bare wurtzite ZnO(10-10)", "note": "1s of surface O bonded to 2 Zn, and to Si of the species; its sort is unchecked against measurements", "r²SCAN": 1.15, "HSE06": 1.16, "PBEsol": 1.07}, {"member": "bare β-Ga₂O₃(010)", "note": "1s of surface O bonded to 2 Ga, and to Si of the species; its sort is unchecked against measurements", "r²SCAN": 1.1, "HSE06": 1.09, "PBEsol": 1.02}, {"member": "bare monoclinic ZrO₂(-111)", "note": "3d5/2 of surface Zr bonded to 6 O, and to Si of the species; its sort is unchecked against measurements", "r²SCAN": -0.41, "HSE06": -0.46, "PBEsol": -0.36}, {"member": "bare hexagonal La₂O₃(0001)", "note": "1s of surface O bonded to 3 La, and to Si of the species; its own record has a doubt; its sort is unchecked against measurements. Its energy was slow to settle, as La₂O₃'s is without a hole too.", "r²SCAN": 2.31, "HSE06": 2.36, "PBEsol": 2.09}, {"member": "bare monoclinic HfO₂(-111)", "note": "4f7/2 of surface Hf bonded to 6 O, and to Si of the species; its sort is unchecked against measurements", "r²SCAN": -0.26, "HSE06": -0.27, "PBEsol": -0.21}], "agreement": {"margin": 0.1, "all methods": {"on_each_member's_sign": {"agree": 7, "disagree": 0}, "on_each_pair's_order": {"agree": 20, "disagree": 0, "too_close_to_tell": 1}}, "HSE06 against r²SCAN": {"on_each_member's_sign": {"agree": 7, "disagree": 0}, "on_each_pair's_order": {"agree": 20, "disagree": 0, "too_close_to_tell": 1}, "mean_difference": 0.00143, "mean_absolute_difference_as_percent_of_the_mean_size": 1.9, "mean_absolute_difference_in_changes_between_members_as_percent_of_their_mean_size": 3.0}, "PBEsol against r²SCAN": {"on_each_member's_sign": {"agree": 7, "disagree": 0}, "on_each_pair's_order": {"agree": 20, "disagree": 0, "too_close_to_tell": 1}, "mean_difference": -0.0514, "mean_absolute_difference_as_percent_of_the_mean_size": 7.0, "mean_absolute_difference_in_changes_between_members_as_percent_of_their_mean_size": 9.1}}}]}